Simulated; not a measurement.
{"formula": "Fe2Al3", "space_group": "I4/mmm", "property": "altermagnetism and spin splitting", "method": {"name": "r²SCAN", "program": "dft", "known_error": "Its classing of a given order agreed with a second analysis for all 137 antiferromagnets in our tests, so it is as sure as the calculated order and structure."}, "notes": ["The remaining notes are on the crystal's structure and ground state.", "r²SCAN puts the magnetic metals Cr, Fe and Co too low in energy beside many of their compounds, so one that has been made can seem unstable, most of all where that element is among its competing phases.", "r²SCAN can give a metal moments that are too large, or that the real one lacks, and can choose the wrong order."], "structure": {"cell": {"a": 2.956, "c": 14.215}, "sites": [["Fe", "4e", 0, 0, 0.3987], ["Al", "2a", 0, 0, 0], ["Al", "4e", 0, 0, 0.1894]], "relaxed_in": "r²SCAN", "starting_structure": "a calculated one from the Alexandria database"}, "values": {"is_altermagnet": false, "largest_spin_moment_within_a_sphere_μB": 1.23}, "ground_state": {"method": "r²SCAN", "program": "dft", "energy_above_hull_meV_per_atom": 56, "magnetic_order": "antiferromagnetic"}, "notes_on_the_results": {"notes": ["In the calculated order, spins are opposed in all of the Fe–Fe pairs at 2.88 Å and in all at 2.96 Å. The real crystal's pattern can be another.", "It isn't an altermagnet, since a translation takes one spin's atoms to the other's, which makes the two spins' bands the same at every k-point. None of the orders that were searched is one."]}}